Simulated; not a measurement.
{"formula": "CsAgYBr6", "space_group": "C2", "property": "band gap", "method": {"name": "HSE06, without phonons or spin–orbit coupling", "program": "dft", "known_error": "We have no test on such magnets, and in our tests on 44 magnetic insulators of 3d metals HSE06 missed the measured gap by 0.7 eV on average."}, "notes": ["Whether the gap is direct is judged in the zone of the magnetic cell, which is twice as large as the crystal's primitive cell and folds its bands.", "The remaining notes are on the crystal's structure and ground state.", "r²SCAN+rVV10 can choose the wrong magnetic order, or give one to a crystal that really has none."], "structure": {"cell": {"a": 7.471, "b": 11.64, "c": 8.037, "beta": 95.36}, "sites": [["Cs", "2a", 0, 0, 0], ["Ag", "2b", 0, 0.3031, 0.5], ["Y", "2b", 0, 0.6541, 0.5], ["Br", "4c", 0.1256, 0.4645, 0.7021], ["Br", "4c", 0.1856, 0.787, 0.7354], ["Br", "4c", 0.1893, 0.1484, 0.6747]], "relaxed_in": "r²SCAN+rVV10", "starting_structure": "a calculated one from the Alexandria database"}, "values": {"band_gap_eV": 1.2, "gap_type": "indirect", "least_direct_gap_eV": 1.29, "sizes_of_the_largest_moments_within_atomic_spheres_μB": {"Ag": 0.33, "Br": 0.14}}, "ground_state": {"method": "r²SCAN+rVV10", "program": "dft", "energy_above_hull_meV_per_atom": 81, "band_gap_eV": 0.46, "magnetic_order": "antiferromagnetic"}, "run_times": {"this_property": ["HSE06 single point with band energies (18 atoms, 12 k-points, bands at 6 k-points, spin-polarised): 78 s on 32 vCPUs (Intel Xeon)."]}}